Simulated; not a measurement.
{"formula": "CeTa4O12", "space_group": "I4/mmm", "property": "spin–orbit splittings at the band edges", "method": {"name": "r²SCAN with spin–orbit coupling", "program": "dft", "known_error": "In our tests on 11 semiconductors with no atom heavier than tellurium, r²SCAN's split-off energies were typically 5% under the measured ones (in Carrier and Wei, arXiv:cond-mat/0403409), while its gaps are usually too narrow, and its spin splittings have had only one test against measurement (Sakano et al., arXiv:1205.3005)."}, "notes": ["The bands, and so the gap, were made self-consistent with spin–orbit coupling, with no atom moved.", "The crystal has an inversion, which with time reversal keeps every level twofold, so no band's spins are split.", "Coordinates of k are in the reciprocal axes of the conventional cell.", "The remaining notes are on the crystal's structure and ground state.", "The gap in r²SCAN is typically 20 to 30% too narrow, by our tests."], "values": {"r²SCAN_gap_without_the_coupling_eV": 1.41, "r²SCAN_gap_with_the_coupling_eV": 1.31, "valence_top_at": "Γ", "conduction_bottom_at": "zone-boundary point k = (1, 0, 0)", "valence_spin_splitting_meV": 0, "valence_spin_splitting_coefficient_α_eV_Å": 0, "conduction_spin_splitting_meV": 0, "conduction_spin_splitting_coefficient_α_eV_Å": 0}, "structure": {"cell": {"a": 7.815, "c": 7.625}, "sites": [["Ce", "2a", 0, 0, 0], ["Ta", "8f", 0.25, 0.25, 0.25], ["O", "8h", 0.2839, 0.2839, 0], ["O", "16n", 0, 0.2399, 0.1975]], "relaxed_in": "r²SCAN", "starting_structure": "a calculated one from the Alexandria database"}, "ground_state": {"method": "r²SCAN", "program": "dft", "energy_above_hull_meV_per_atom": 49, "magnetic_order": "none"}, "notes_on_the_results": {"notes": ["Without the coupling, the conduction edge at the zone-boundary point k = (1, 0, 0) has three levels within 91 meV. With it, the second pair of levels there lies 59 meV higher than the first, and the third 171 meV higher. The closest fit to one threefold level has a split-off energy of 126 meV, with the reverse of the coupling's sign in p orbitals. That doesn't count as a value, since they may be unrelated f levels of Ce.", "Without the coupling, the valence edge isn't a threefold level that lies clear of the other bands, so it gets no split-off energy."]}, "run_times": {"this_property": ["r²SCAN+SOC single point with band energies (17 atoms, 45 k-points, with a search for the band edges over many further k-points): 21 s on 16 vCPUs (Intel Xeon)."]}}